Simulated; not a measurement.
{"formula": "FeTi5(PO4)6", "space_group": "P1", "property": "Bader charges", "method": {"name": "r²SCAN+U (U = 2.5 eV on Fe and 1.4 eV on Ti), with Bader's analysis of the density", "program": "our DFT code", "known_error": "In our tests on over 100 crystals, our DFT code's and VASP's mean charges of an element differed by 0.01 e in the median, and by about 0.3 e at most, in perchlorates, where our DFT code's match a calculation with all the electrons."}, "notes": ["Sites are numbered by element in the order of the structure's list, and are given only where an element's atoms differ by 0.05 e or more.", "A Bader charge is not an oxidation state: in a salt it's usually smaller, and in an alloy it also counts how the atoms share the space.", "Our own script averages the atoms' charges, and gives any maximum of the density on a bond between two like atoms of a non-metal or metalloid to those atoms.", "The remaining notes are on the crystal's structure and ground state.", "In our tests on oxides, the gap in r²SCAN with a U missed measured ones by 0.5 eV on average, and was about as often too wide as too narrow.", "r²SCAN+U can choose the wrong magnetic order, or give one to a crystal that really has none.", "With a U, an order of the d orbitals can distort a crystal far more than it really does."], "caution": "The crystal's structure or ground state is in some doubt; see the notes after the results.", "values": {"mean_charges_e": {"Fe": 1.58, "Ti": 2.21, "P": 3.9, "O": -1.5}, "charges_of_unlike_sites_e": {"Ti1": 2.17, "Ti2": 2.17, "Ti3": 2.46, "Ti4": 1.81, "Ti5": 2.43, "O1": -1.45, "O2": -1.52, "O3": -1.52, "O4": -1.51, "O5": -1.54, "O6": -1.52, "O7": -1.52, "O8": -1.45, "O9": -1.51, "O10": -1.51, "O11": -1.52, "O12": -1.45, "O13": -1.51, "O14": -1.51, "O15": -1.51, "O16": -1.45, "O17": -1.45, "O18": -1.52, "O19": -1.51, "O20": -1.54, "O21": -1.45, "O22": -1.51, "O23": -1.52, "O24": -1.54}, "mean_basin_volumes_Å3": {"Fe": 9.6, "Ti": 8.5, "P": 2.8, "O": 15.3}}, "structure": {"cell": {"a": 8.395, "b": 8.453, "c": 8.456, "alpha": 61.64, "beta": 61.94, "gamma": 62.02}, "sites": [["Fe", "1a", 0, 0, 0], ["Ti", "1a", 0.142, 0.1471, 0.1423], ["Ti", "1a", 0.2863, 0.2923, 0.286], ["Ti", "1a", 0.4997, 0.5022, 0.4996], ["Ti", "1a", 0.6452, 0.6496, 0.644], ["Ti", "1a", 0.79, 0.7949, 0.7888], ["P", "1a", 0.0995, 0.6917, 0.3959], ["P", "1a", 0.1944, 0.6043, 0.8933], ["P", "1a", 0.3955, 0.1023, 0.6894], ["P", "1a", 0.5987, 0.8987, 0.191], ["P", "1a", 0.69, 0.4014, 0.1001], ["P", "1a", 0.895, 0.1972, 0.5988], ["O", "1a", 0.032, 0.6619, 0.8203], ["O", "1a", 0.049, 0.2025, 0.4003], ["O", "1a", 0.1039, 0.8852, 0.2426], ["O", "1a", 0.1298, 0.5394, 0.3291], ["O", "1a", 0.1744, 0.7504, 0.9582], ["O", "1a", 0.1951, 0.407, 0.049], ["O", "1a", 0.2444, 0.0998, 0.8847], ["O", "1a", 0.2554, 0.6276, 0.4796], ["O", "1a", 0.3287, 0.1349, 0.5354], ["O", "1a", 0.3921, 0.5738, 0.7357], ["O", "1a", 0.3993, 0.0534, 0.193], ["O", "1a", 0.4767, 0.2592, 0.6283], ["O", "1a", 0.539, 0.3309, 0.1306], ["O", "1a", 0.5529, 0.9057, 0.7124], ["O", "1a", 0.5681, 0.7408, 0.3872], ["O", "1a", 0.6258, 0.4817, 0.2567], ["O", "1a", 0.6557, 0.8284, 0.0285], ["O", "1a", 0.7149, 0.5572, 0.9032], ["O", "1a", 0.7375, 0.3943, 0.5686], ["O", "1a", 0.7456, 0.9657, 0.1699], ["O", "1a", 0.8225, 0.0357, 0.6529], ["O", "1a", 0.887, 0.2509, 0.1031], ["O", "1a", 0.9014, 0.7162, 0.5519], ["O", "1a", 0.9604, 0.173, 0.7473]], "relaxed_in": "r²SCAN+U (U = 2.5 eV on Fe and 1.4 eV on Ti)", "starting_structure": "a calculated one from the Alexandria database"}, "ground_state": {"method": "r²SCAN+U", "program": "our DFT code", "energy_above_hull_meV_per_atom": 54, "magnetic_order": "antiferromagnetic"}, "notes_on_the_results": {"notes": ["The remaining notes are on the crystal's structure and ground state.", "The crystal's structure is within 0.1 Å of space group R3.", "The crystal's relaxation began in space group R3 with 36 atoms in the primitive cell, and didn't keep that symmetry."]}, "run_times": {"this_property": ["Our DFT code, r²SCAN+U single point with Bader charges (72 atoms, 60 k-points, spin-polarised): 23 min on 16 vCPUs (AMD EPYC)."]}}